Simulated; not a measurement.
{"formula": "Ba2CuOsO6", "space_group": "I4/mmm", "property": "Mössbauer parameters", "of": {"nucleus": "189Os"}, "method": {"name": "r²SCAN", "program": "dft", "known_error": "These runs use the DFT code's usual PAW data, as the ground state did."}, "notes": ["The parameters are for atoms at rest. Velocities are for the γ ray of 36.2 keV. They are calculated without the U, on the structure and in the magnetic order that r²SCAN+U gave. The coupling is eQVzz, for the ground level's tabulated quadrupole moment Q of +860 mb (Stone, IAEA, INDC(NDS)-0833, 2021).", "The hyperfine field rests on the calculated magnetic order, leaves out its orbital and dipolar parts, which can be as large, and isn't given as a value. It has hardly been tested at this nucleus, and may be several times off.", "The isomer shift is against a source of ¹⁸⁹Ir, from the density at the nucleus by a straight line that is fitted to the measured shifts of 5 sites. So few sites, none of them in an alloy, make the known error itself unsure, and three of them are complex ions, which we calculated in salts of our own choice. We haven't compared this nucleus's calculated couplings with measured ones.", "Spin–orbit coupling is left out, which can move the gradients at and beside Os. In our tests it moved some heavy elements' by next to nothing, and Bi's in Bi₂Se₃ by over half.", "The gradients are those of the magnetic state, whose order, uneven filling of the orbitals or slight distortion can give a site a gradient or an asymmetry that the structure's symmetry forbids.", "The gradient at Os depends on how its open d shell is filled, which spin–orbit coupling, left out here, can change. In our tests on four salts of Fe with nearly degenerate d orbitals, the splittings were mostly 1.6 to 3 times too large.", "The remaining notes are on the crystal's structure and ground state.", "The magnetic orders were compared without spin–orbit coupling, which is strong on Os, and can change which is lowest.", "r²SCAN+U can choose the wrong magnetic order, or give one to a crystal that really has none."], "caution": "The crystal's structure or ground state is in some doubt; see the notes after the results.", "values": {"sites": {"Os": {"isomer_shift_mm_per_s": -0.82, "quadrupole_coupling_mm_per_s": -6.23, "Vzz_1e21_V_per_m2": -8.74, "asymmetry": 0, "Vzz_axis": "along c (towards a neighbouring O)", "contact_hyperfine_field_T": null}}}, "structure": {"cell": {"a": 5.57, "c": 8.584}, "sites": [["Ba", "4d", 0, 0.5, 0.25], ["Cu", "2a", 0, 0, 0], ["Os", "2b", 0, 0, 0.5], ["O", "4e", 0, 0, 0.2782], ["O", "8h", 0.2543, 0.2543, 0]], "relaxed_in": "r²SCAN+U (U = 3 eV on Cu)", "starting_structure": "a calculated one from the Materials Project"}, "ground_state": {"method": "r²SCAN+U", "program": "dft", "energy_above_hull_meV_per_atom": 10, "magnetic_order": "ferromagnetic", "kind_of_order_is_decided_in_this_method": false}, "notes_on_the_results": {"notes": ["At Os the calculation gives a contact hyperfine field of −42.2 T, counted as positive along the crystal's net spin moment.", "By Löwdin's projections in the DFT code, Os's d orbitals hold 5.63 electrons, and dxy + dx²−y² − (dxz + dyz)/2 − dz² is +0.08, with z along the axis of Vzz. These counts move charge from anions to cations, so they compare only between sites with like neighbours, and to about 0.03 electron. A positive imbalance makes Vzz more positive, but uneven p orbitals, which aren't counted, often outweigh it.", "The remaining notes are on the crystal's structure and ground state.", "The crystal's relaxation began in space group I4/m with 10 atoms in the primitive cell, and ended within 0.03 Å of the higher symmetry of space group I4/mmm.", "The magnetic order is undecided, since the lowest states are too close to rank with confidence.", "The electrons with a U may settle in several states, and this is the lowest that a search found in this cell.", "The crystal comes out as a metal with its U, which suits insulators: a U favours moments, and an order of charges or orbitals that would open a gap can be missed."]}, "run_times": {"this_property": ["r²SCAN single point with electric field gradients (10 atoms, 15×15×15 k-mesh, spin-polarised): 48 s on 16 vCPUs (Intel Xeon).", "r²SCAN single point with electric field gradients on a coarser k-mesh as a check (10 atoms, 1,600 k-points, spin-polarised): 1.8 min on 4 vCPUs (Intel Xeon).", "r²SCAN single point (10 atoms, 75 k-points, spin-polarised): 15 s on 4 vCPUs (AMD EPYC).", "r²SCAN single point, 2 runs (10 atoms, 9×9×9 k-mesh, spin-polarised): 20 to 21 s each on 16 vCPUs (AMD EPYC).", "Together these used 32 vCPU-minutes."]}}